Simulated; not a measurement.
{"formula": "Li5TlO4", "space_group": "P4_2/nmc", "property": "doping limits", "method": {"name": "r²SCAN supercells of the charged native defects, at one k-point, corrected for their size, and set against HSE06's band edges", "program": "VASP 6.6.1, with our DFT code for the band edges and the permittivity, and pydefect 0.10.1 for the correction", "known_error": "Where two crystals' limits differed by 0.75 eV or more, the one with the lower value had reached the higher measured carrier density in 26 of 26 p-type pairs, mostly against three oxides, and 36 of 47 n-type ones, and in wide gaps the limits can be too hopeful by 0.7 eV or more."}, "notes": ["The limits are from vacancies of Li, Tl and O; interstitial Li, Tl and O; the antisites O on Li, O on Tl, Li on O, Tl on O and Li on Tl. Of the sites of Li, only three were calculated. Net charges are in brackets, with any spin. With its electrons paired, each is taken at its usual charges, or, if it has none, at growing charges of both signs, up to one that is too great for it, and beyond 4 only as far as its ions' full charges lead. Unpaired electrons are tried where one of those states has a level for them. A listed state needn't be the defect's stable one anywhere in the gap, and at a high charge may include carriers that the host traps beside it. The supercell has 160 atoms, and its images lie 9.4 Å apart. There, at one mean-value k-point, away from Γ, VASP relaxed 110 defect structures with PBEsol, and then, with r²SCAN, each defect's best at each charge that it held. A relaxation stops, often at its first step in the second functional, once it is predicted to gain under 4 meV more in the first or 8 meV in the second, and that gain is counted. One that runs out of steps may have up to 50 meV left. The size correction (after Kumagai and Oba) uses a static permittivity of 9.1 to 12.4 by axis.", "A limit is the Fermi level at which the first of these native defects costs nothing, and says nothing of whether a dopant dissolves or is shallow.", "The remaining notes are on the crystal's structure and ground state.", "The gap in r²SCAN is typically 20 to 30% too narrow, by our tests."], "caution": "Some of these results are doubtful; see the notes after them.", "values": {"host_band_gap_eV": 3.3, "p_type_limit_above_valence_band_eV": 1.54, "n_type_limit_below_conduction_band_eV": 0.39, "growth_for_these_limits": "the best for each doping"}, "structure": {"origin_choice": 2, "cell": {"a": 13.197, "c": 4.707}, "sites": [["Li", "2a", 0.75, 0.25, 0.75], ["Li", "2b", 0.75, 0.25, 0.25], ["Li", "4d", 0.25, 0.25, 0.1543], ["Li", "8f", -0.0113, 0.0113, 0.25], ["Li", "8f", 0.1204, 0.8796, 0.25], ["Li", "16h", 0.11, 0.1413, 0.6849], ["Tl", "8g", 0.25, 0.5231, 0.7113], ["O", "8g", 0.25, 0.1338, 0.9117], ["O", "8g", 0.25, 0.6359, 0.0238], ["O", "16h", 0.0101, 0.1143, 0.9699]], "relaxed_in": "r²SCAN", "starting_structure": "a measured one from the Crystallography Open Database"}, "ground_state": {"method": "r²SCAN", "program": "our DFT code", "energy_above_hull_meV_per_atom": 0, "magnetic_order": "none"}, "notes_on_the_results": {"notes": ["Aligned by the mean electrostatic potential, HSE06's valence-band top lies 0.77 eV below r²SCAN's, and its conduction-band bottom 0.30 eV above r²SCAN's, whose gap is 2.24 eV with the supercell's settings. These values leave out spin–orbit coupling, which hardly changes the ground state's gap. The chemical potentials are bounded by the crystal's competing phases, calculated in our DFT code with r²SCAN at 0 K, and by O₂ at 1000 K and 1 bar, with free energies from CODATA and the NIST-JANAF tables. Any lower form of its own formula is ignored.", "p-type limit: 1.54 eV, counted from the valence-band top into the gap. With the Fermi level there, interstitial Li (+) costs nothing. This is in the growth that favours p-type doping most, with chemical potentials, counted from the elements at 0 K, of −2.47 eV for Li, −0.45 eV for Tl and −1.10 eV for O, in equilibrium with O₂ gas at 1000 K and 1 bar and solid Tl₂O from the Materials Project.", "In that growth, with the Fermi level at the valence-band top, the formation energies, in the order in which the donors would pin it, are −1.54 eV for interstitial Li (+), −2.94 eV for Tl on O (3+), −1.73 eV for the O vacancy (2+), −2.26 eV for interstitial Tl (3+), −2.08 eV for Li on O (3+), −1.16 eV for Li on O (2+, spin 1/2), −0.47 eV for the O vacancy (+, spin 1/2), −1.71 eV for Tl on O (4+, spin 1/2), −1.70 eV for Tl on O (5+), −0.55 eV for Tl on O (2+, spin 1/2), −0.54 eV for interstitial Tl (2+, spin 1/2), 0.05 eV for Li on O (+), 1.96 eV for O on Li (3+), 1.97 eV for O on Li (2+, spin 1/2), 1.42 eV for interstitial Tl (+), 1.65 eV for Tl on O (+), 2.85 eV for O on Li (+) and 4.98 eV for O on Tl (+). Where a defect costs more at a greater charge, by these energies it never takes that charge with the Fermi level in the gap. Interstitial Li (+) has 4 O at 1.90 to 2.06 Å and 2 Li at 2.25 Å.", "n-type limit: 0.39 eV, counted from the conduction-band bottom into the gap. With the Fermi level there, the Li vacancy (−) costs nothing. This is in the growth that favours n-type doping most, with chemical potentials, counted from the elements at 0 K, of −2.30 eV for Li, −0.32 eV for Tl and −1.35 eV for O, in equilibrium with solid Li₂O from the Materials Project and solid Tl₂O from the Materials Project.", "In that growth, with the Fermi level at the conduction-band bottom, the formation energies, in the order in which the acceptors would pin it, are −0.39 eV for the Li vacancy (−), 0.18 eV for Li on Tl (2−), 1.82 eV for O on Li (3−), 1.27 eV for interstitial O (2−), 1.93 eV for O on Tl (3−), 2.18 eV for O on Li (2−, spin 1/2), 1.60 eV for Li on Tl (−, spin 1/2), 1.66 eV for interstitial O (−, spin 1/2), 1.83 eV for O on Li (−), 3.79 eV for O on Tl (2−, spin 1/2) and 4.72 eV for O on Tl (−, spin 1). Where a defect costs more at a greater charge, by these energies it never takes that charge with the Fermi level in the gap. For the Tl vacancy (3−) and a lower form of O on Tl (3−) there is only a rough estimate from PBEsol, by which each would pin the Fermi level later. Around the Li vacancy (−), its 4 nearest O (at first 1.91 to 1.95 Å away) move about 0.1 Å outwards.", "HSE06 often falls short in a gap this wide. DD-RSH-CAM, a hybrid whose exact exchange follows the crystal's screening in r²SCAN, puts the band edges 4.9 eV apart, by our DFT code and without spin–orbit coupling. In oxides that is often 0.5 eV or more too wide. With its edges in place of HSE06's, the same defects would give a p-type limit of 2.75 eV and an n-type limit of 0.76 eV. In our tests on four oxides and nitrides, published n-type limits lay within about 0.2 eV of DD-RSH-CAM's, and three p-type ones between the two hybrids'.", "O on Tl (3+) and O on Tl (2+) are left out, since each doesn't hold that charge here, and takes electrons from the valence band or from distant atoms. O on Tl (5−), O on Tl (4−), Li on O (−) and Tl on O (−) are left out, since each doesn't hold that charge here, and gives electrons to the conduction band or to distant atoms. Whether a defect holds a charge was tested only in PBEsol or r²SCAN, so a state that is left out might be held with the Fermi level between r²SCAN's band edge and HSE06's."]}, "run_times": {"this_property": ["Our DFT code, HSE06 single point with band energies (80 atoms, 12 k-points, bands at 2 k-points): 6.7 min on 32 vCPUs (Intel Xeon).", "Our DFT code, r²SCAN single point with band energies (80 atoms, 32 k-points, bands at 4 k-points): 31 s on 16 vCPUs (Intel Xeon).", "Our DFT code, r²SCAN DFPT Γ-point phonons, permittivity and Born charges with their ground state (80 atoms, 16 k-points, further k-points of its own for the field's response): 6.9 min on 16 vCPUs (Intel Xeon).", "pydefect, finite-size charge corrections, 141 runs: 2 to 5 s each on 4 vCPUs, summing to 7.9 min.", "Our DFT code, r²SCAN DFPT permittivity and Born charges with their ground state (80 atoms, 16 k-points, further k-points of its own for the field's response): 77 s on 16 vCPUs (Intel Xeon).", "Our DFT code, RPA@r²SCAN dielectric matrix at one q-point with its ground state (80 atoms, 2 k-points, 3,420 empty bands, 100 eV screening cutoff): 8.5 min on 16 vCPUs (Intel Xeon).", "Our DFT code, DD-RSH-CAM single point (80 atoms, 12 k-points): 3.8 min on 32 vCPUs (Intel Xeon).", "Our DFT code, DD-RSH-CAM's screened stand-in single point with band energies (80 atoms, 12 k-points, bands at 2 k-points): 6.3 min on 32 vCPUs (Intel Xeon).", "Its runs, timed or not, include those on the perfect crystal, and any on an element, but not those behind its hull of competing phases."]}}